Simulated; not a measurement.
{"material": "amorphous In₇₂Mg₂₈ oxide", "family": "amorphous oxide semiconductors", "design": {"base": "In", "second": "Mg", "second_percent": 28, "third": null, "third_percent": 0, "fourth": null, "fourth_percent": 0}, "nominal_atomic_percent": {"In": 30.51, "Mg": 11.86, "O": 57.63}, "method": "One cell of this glass, which learned potentials quenched from the melt and DFT then relaxed. One cell's values scatter about the glass's. Springs kept the hot anions from pairing. So fast a quench leaves more disorder than a real glass has, and the composition may really crystallise or unmix. VASP then calculated the cells in r²SCAN+rVV10 at one k-point, without spin. A cell counts as relaxed if no force is over 0.15 eV/Å. A learned potential proposes how the ions follow a strain or a field, and directions in which it slides are pinned. That can leave one cell's modulus a fifth too high. The moduli are Voigt's averages, an upper bound. Neighbours are counted within 1.32 times the cation's usual distance to its three nearest anions, and their means are over the cations. The mean bond length averages each kind of bond's median. The formation energy is from the elements' crystals and molecules, whose runs had their own cutoff and k-meshes, with no correction. The electrons' responses are plain r²SCAN's. ε∞ is from our DFT code, by perturbation theory on a 3×3×3 mesh, with the cells as VASP had relaxed them. The ions' part of κ is VASP's, with Born charges from a finite field at one k-point. The spectrum is VASP's, of independent electrons on a 3×3×3 mesh, with the empty bands raised by HSE06's shift. Tauc's line is fitted where α is 30,000 to 200,000 per cm, and no gap is given where it ends well below the cells' lowest transitions. The index is at 633 nm, from our DFT code's ε∞, with that spectrum's dispersion.", "check_against_measurements": {"summary": "Against measurements on dense films and bulk glasses of oxides and oxynitrides, this method's mean error, and its root-mean-square error in a change, were: density 1% low and 5% (45 cases); Young's modulus 18% low and 21% (29 cases); index 1% high and 3% (34 cases); dielectric constant κ 3% low and 37% (76 cases); Tauc gap 13% low and 23% (31 cases, and 1 with no value). Over amorphous materials of all sorts, they were 1% high and 2% for 50 bond lengths, and 1% high and 13% for 53 coordination numbers. No formation energy or thermal conductivity was compared. Those cases had ε∞ from VASP's finite field at one k-point, so the index and κ with our DFT code's ε∞ haven't been compared with measurements.", "properties": {"density": {"bar": "met", "least_change_taken_as_resolved": "12%"}, "Young's modulus": {"bar": "missed, with an error in a change of 21% (23% among films), against a bar of 11% and 64% for predicting no change", "least_change_taken_as_resolved": "26%"}, "refractive index": {"bar": "missed, with an error in a change of 4.1% among films, against a bar of 3.5% and 19% for predicting no change", "least_change_taken_as_resolved": "7%"}, "dielectric constant κ": {"bar": "missed, with an error in a change of 37% (45% among films), against a bar of 15% and 90% for predicting no change", "least_change_taken_as_resolved": "57%"}, "mean bond length": {"bar": "missed, with an error in a change of 2.7% among films, against a bar of 2% and 22% for predicting no change", "least_change_taken_as_resolved": "4%"}, "mean coordination number": {"bar": "missed, with an error in a change of 13% (15% among films), against a bar of 10% and 69% for predicting no change", "least_change_taken_as_resolved": "17%"}}}, "atoms_in_the_cell": {"In": 30, "Mg": 12, "O": 57}, "density_g_per_cm3": 5.971, "youngs_modulus_gpa": 117.403, "mean_coordination": 5.429, "mean_bond_length_angstrom": 2.129, "formation_energy_ev_per_atom": -2.028, "static_dielectric_constant": 14.8, "refractive_index": 2.072, "bulk_modulus_gpa": 108.867, "shear_modulus_gpa": 44.462, "electronic_dielectric_constant": 4.071, "hse06_gap_between_levels_at_gamma_ev": 2.465, "failures": [], "structure_from_the_learned_potential": {"cubic_cell_side_angstrom": 10.919, "positions_angstrom": {"In": [[7.434, 4.22, 10.434], [7.688, 3.226, 2.469], [10.919, 10.494, 10.046], [2.906, 6.3, 3.933], [0.088, 8.209, 7.902], [2.485, 5.866, 7.107], [8.973, 0.09, 7.277], [0.94, 8.103, 1.295], [1.196, 0.572, 6.652], [3.02, 8.879, 8.973], [7.52, 5.427, 5.159], [5.578, 6.282, 8.802], [10.838, 6.221, 5.172], [3.848, 0.902, 4.878], [10.585, 2.563, 10.89], [5.44, 9.261, 0.071], [5.841, 8.447, 5.668], [10.518, 4.52, 2.405], [10.311, 3.338, 7.435], [8.481, 10.077, 1.685], [5.036, 0.437, 7.953], [7.535, 1.132, 10.209], [0.559, 5.638, 10.334], [4.011, 9.142, 3.048], [9.775, 1.138, 4.433], [5.213, 1.369, 1.674], [7.087, 2.829, 7.128], [1.852, 3.411, 5.06], [4.064, 6.251, 0.712], [8.692, 7.56, 10.749]], "Mg": [[2.817, 0.395, 0.137], [9.162, 7.099, 2.863], [8.641, 6.277, 7.877], [4.344, 3.465, 6.868], [1.12, 8.982, 4.624], [6.319, 7.014, 2.881], [8.981, 8.841, 5.104], [6.993, 9.065, 8.089], [5.009, 3.927, 3.934], [4.368, 3.408, 9.902], [2.741, 3.433, 1.875], [6.841, 0.452, 4.825]], "O": [[8.996, 3.994, 0.874], [2.051, 6.477, 0.513], [10.433, 8.072, 3.919], [7.496, 7.446, 4.465], [4.886, 9.254, 7.456], [9.336, 0.808, 0.238], [6.66, 2.585, 0.613], [0.227, 2.234, 5.541], [8.425, 10.616, 3.653], [7.823, 7.937, 1.751], [4.413, 7.617, 9.912], [2.227, 10.564, 4.944], [7.111, 8.654, 9.948], [10.337, 6.464, 1.278], [9.589, 9.571, 8.691], [1.17, 4.996, 3.761], [5.347, 4.963, 10.58], [0.989, 3.811, 1.055], [10.416, 10.338, 5.685], [1.781, 7.27, 5.603], [1.777, 7.118, 8.581], [7.104, 0.176, 8.46], [5.276, 2.517, 8.45], [4.704, 7.402, 4.246], [9.32, 5.406, 3.93], [2.159, 8.2, 2.999], [7.602, 6.005, 9.54], [3.451, 4.775, 5.449], [2.841, 2.053, 6.524], [1.134, 1.168, 10.604], [0.755, 4.749, 6.575], [1.798, 9.411, 10.76], [8.616, 4.546, 6.841], [9.602, 2.587, 2.992], [3.833, 5.041, 2.458], [9.686, 7.371, 6.537], [6.722, 7.079, 7.23], [5.022, 7.883, 1.63], [4.187, 10.602, 9.742], [6.016, 4.079, 5.825], [10.078, 9.146, 0.677], [7.547, 9.694, 6.217], [3.711, 2.337, 0.522], [6.151, 2.074, 3.401], [10.868, 3.963, 9.353], [6.645, 4.964, 3.178], [6.662, 10.816, 0.874], [3.317, 2.554, 3.631], [10.543, 1.321, 8.032], [3.967, 4.921, 8.245], [1.454, 9.875, 7.982], [8.118, 2.819, 8.997], [5.5, 1.315, 6.107], [8.257, 1.573, 5.898], [5.248, 10.2, 4.333], [3.957, 10.623, 1.611], [10.069, 6.861, 9.314]]}}, "structure_relaxed_by_dft": {"cubic_cell_side_angstrom": 10.894, "positions_angstrom": {"In": [[7.409, 4.2, 10.401], [7.675, 3.239, 2.476], [0.005, 10.463, 10.012], [2.89, 6.291, 3.928], [0.094, 8.182, 7.858], [2.467, 5.85, 7.103], [8.963, 0.079, 7.259], [0.921, 8.083, 1.314], [1.214, 0.563, 6.637], [3.011, 8.857, 8.974], [7.477, 5.446, 5.168], [5.566, 6.27, 8.782], [10.794, 6.191, 5.156], [3.868, 0.905, 4.853], [10.555, 2.558, 10.854], [5.437, 9.23, 0.081], [5.822, 8.436, 5.651], [10.491, 4.515, 2.392], [10.275, 3.318, 7.423], [8.462, 10.057, 1.675], [5.011, 0.443, 7.94], [7.509, 1.126, 10.183], [0.561, 5.631, 10.298], [3.971, 9.141, 3.061], [9.774, 1.124, 4.403], [5.204, 1.378, 1.675], [7.078, 2.809, 7.098], [1.846, 3.406, 5.052], [4.048, 6.239, 0.718], [8.677, 7.536, 10.712]], "Mg": [[2.811, 0.407, 0.151], [9.107, 7.074, 2.853], [8.628, 6.252, 7.853], [4.337, 3.469, 6.863], [1.098, 8.969, 4.625], [6.287, 7.013, 2.867], [8.954, 8.826, 5.071], [6.974, 9.05, 8.063], [4.998, 3.934, 3.921], [4.327, 3.418, 9.868], [2.735, 3.424, 1.868], [6.844, 0.451, 4.81]], "O": [[8.98, 3.991, 0.861], [2.038, 6.464, 0.526], [10.402, 8.052, 3.879], [7.48, 7.448, 4.43], [4.865, 9.226, 7.441], [9.312, 0.802, 0.234], [6.658, 2.576, 0.625], [0.249, 2.205, 5.519], [8.419, 10.579, 3.649], [7.78, 7.924, 1.729], [4.403, 7.591, 9.896], [2.253, 10.525, 4.921], [7.086, 8.614, 9.909], [10.291, 6.45, 1.265], [9.562, 9.527, 8.665], [1.16, 4.993, 3.757], [5.333, 4.95, 10.565], [0.991, 3.798, 1.053], [10.422, 10.287, 5.665], [1.75, 7.259, 5.617], [1.774, 7.099, 8.579], [7.086, 0.178, 8.43], [5.283, 2.526, 8.444], [4.681, 7.386, 4.246], [9.274, 5.378, 3.919], [2.14, 8.175, 3.011], [7.585, 5.981, 9.501], [3.441, 4.771, 5.449], [2.86, 2.03, 6.523], [1.132, 1.167, 10.578], [0.748, 4.724, 6.559], [1.802, 9.382, 10.754], [8.599, 4.533, 6.812], [9.59, 2.575, 2.974], [3.822, 5.028, 2.461], [9.646, 7.353, 6.503], [6.701, 7.038, 7.181], [4.981, 7.883, 1.642], [4.186, 10.583, 9.737], [5.994, 4.071, 5.81], [10.052, 9.125, 0.667], [7.532, 9.675, 6.199], [3.701, 2.342, 0.515], [6.141, 2.078, 3.408], [0.007, 3.94, 9.313], [6.619, 4.972, 3.168], [6.639, 10.79, 0.878], [3.31, 2.554, 3.628], [10.53, 1.303, 8.013], [3.944, 4.903, 8.247], [1.454, 9.852, 7.976], [8.129, 2.807, 8.964], [5.513, 1.309, 6.1], [8.271, 1.566, 5.873], [5.257, 10.179, 4.316], [3.92, 10.634, 1.65], [10.046, 6.834, 9.269]]}}, "run_times": ["melt and quench on the learned potential PET-MAD-S 1.6, 6 runs (97 to 99 atoms): 2,292 to 5,435 s each on 16 vCPUs (AMD EPYC, Intel Xeon).", "r²SCAN response to a field in our DFT code, 4 runs (97 to 99 atoms): 25 to 31 s each on one H100."]}